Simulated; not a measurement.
{"formula": "KZn4(BO3)3", "space_group": "P2/c", "property": "relaxed structure and ground state", "method": {"name": "PBE+D3", "program": "dft", "in_general": "The crystal is relaxed with density functional theory in a plane-wave PAW code, using PBE+D3, with spin. That is PBE, a GGA functional, with the D3(BJ) correction for dispersion forces. DFT starts from a learned potential's guess (PET-MAD or PET-OMat) where that lies near the starting structure, and from the starting structure too where the guess goes far. A few collinear magnetic orders are tried wherever a moment survives, and the relaxation keeps the starting symmetry unless such an order lowers it. All this is at 0 K, for perfectly ordered crystals, without zero-point energy, spin–orbit coupling or a Hubbard U."}, "values": {"volume_Å3_per_atom": 12.8, "density_g_per_cm3": 3.64, "formation_energy_eV_per_atom": -1.949, "band_gap_eV": 2.88, "least_direct_gap_eV": 2.92, "magnetic_order": "none"}, "structure": {"cell": {"a": 6.929, "b": 5.016, "c": 12.539, "beta": 92.88}, "sites": [["K", "2e", 0, 0.2083, 0.25], ["Zn", "4g", 0.2066, 0.3363, 0.5598], ["Zn", "4g", 0.4888, 0.1533, 0.1224], ["B", "2f", 0.5, 0.6576, 0.25], ["B", "4g", 0.1863, 0.1522, 0.9483], ["O", "2f", 0.5, 0.3813, 0.25], ["O", "4g", 0.0393, 0.2524, 0.8857], ["O", "4g", 0.2541, 0.1095, 0.4318], ["O", "4g", 0.275, 0.2954, 0.0326], ["O", "4g", 0.407, 0.2051, 0.6672]], "relaxed_in": "PBE+D3", "starting_structure": "a measured one from the Crystallography Open Database", "before_relaxation": {"space_group": "P2/c", "cell": {"a": 6.882, "b": 4.994, "c": 12.575, "beta": 92.95}, "sites": [["K", "2e", 0, 0.2044, 0.25], ["Zn", "4g", 0.2083, 0.3351, 0.5602], ["Zn", "4g", 0.4894, 0.1532, 0.1239], ["B", "2f", 0.5, 0.6592, 0.25], ["B", "4g", 0.1901, 0.1554, 0.9513], ["O", "2f", 0.5, 0.3815, 0.25], ["O", "4g", 0.0417, 0.2567, 0.8897], ["O", "4g", 0.2575, 0.1056, 0.4347], ["O", "4g", 0.2755, 0.2961, 0.035], ["O", "4g", 0.4067, 0.204, 0.668]]}}, "measured": ["Measured at an unlisted temperature: a = 6.882 Å, b = 4.994 Å, c = 12.575 Å and β = 92.95° (Chen et al., Solid State Sciences, 2004; COD 1510922). The relaxed volume is 0.8% larger. In the measured cell, the relaxed fractional coordinates put every atom within 0.06 Å of its measured place."], "notes_on_the_results": {"notes": ["Relaxed KZn₄(BO₃)₃: space group P2/c, 34 atoms in the primitive cell, 12.80 Å³ per atom, 3.64 g/cm³", "Neighbours: K has 10 O at 2.85 to 3.57 Å [2 more O at 3.69 Å]. Zn1 and Zn2 have 4 O at 1.91 to 2.01 Å [ZnO₄ tetrahedron, angles 102 to 121°]. B1 and B2 have 3 O at 1.35 to 1.41 Å. O1 has 1 B at 1.39 Å, 2 Zn at 1.96 Å and 2 K at 3.57 Å. O2 has 1 B at 1.35 Å, 1 Zn at 1.91 Å (B–O–Zn 122°) and 2 K at 2.87 and 3.20 Å. O3 has 1 B at 1.41 Å, 2 Zn at 1.95 and 2.01 Å and 1 K at 2.85 Å. O4 has 1 B at 1.40 Å, 2 Zn at 1.94 and 1.95 Å and 1 K at 3.43 Å. O5 has 1 B at 1.38 Å and 2 Zn at 1.98 and 2.00 Å. The shortest Zn–Zn distance is 3.20 Å, K–B 3.29 Å and K–Zn 3.65 Å.", "Formation energy: −1.949 eV per atom, from bcc K (space group Im-3m), hcp Zn (space group P6_3/mmc), α-rhombohedral B (space group R-3m) and O₂ molecules.", "Magnetism: no moments survive from a start with parallel spins.", "Band gap (PBE+D3): 2.88 eV, indirect, from the zone-boundary point k = (0.5, 0.5, 0) to Γ. The least direct gap is 2.92 eV, at Γ. Here k is in the reciprocal axes of the conventional cell."]}, "run_times": {"this_calculation": ["The learned potential PET-MAD, first guess at the structure, which DFT may not use (34 atoms): 19 s on 4 vCPUs (Intel Xeon).", "PBE+D3 single point (34 atoms, 24 k-points, spin-polarised): 18 s on 4 vCPUs (AMD EPYC).", "PBE+D3 single point (34 atoms, 96 k-points): 8 s on 16 vCPUs (AMD EPYC).", "PBE+D3 relaxation (34 atoms, 24 k-points, 7 steps): 8 s on 16 vCPUs (AMD EPYC).", "PBE+D3 single point with band energies, 2 runs (34 atoms, 24 k-points): 11 s (bands at 77 k-points) and 22 s (bands at 21 k-points) on 16 vCPUs.", "s-dftd3, D3 dispersion energies at several volumes (34 atoms): 1 s on 4 vCPUs (Intel Xeon).", "Together these used 16 vCPU-minutes."]}}